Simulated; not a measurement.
{"material": "In(101) on TaSi₂(10−11) (C40 structure)", "family": "metal films on silicides and a germanide", "design": {"metal": "In(101)", "substrate": "TaSi2(10-11)"}, "interface": "In(101) on TaSi₂(10−11) (C40 structure)", "metal_structure": "body-centred tetragonal", "model": "A clean film on a clean face, at 0 K. It is strained to a common cell with at least six of its atoms to a layer, and never to a smaller one or a multiple of that, even where the two lattices match, so it usually meets the face at many different sites. The work of adhesion is the work to part them, or twice the metal's surface energy if that is less. The contact angle follows from it by the Young–Dupré equation.", "method": "r²SCAN+rVV10 with PAW at 450 eV, in the DFT code. The learned potential PET-MAD searched for the face's reconstruction and the film's placing, and DFT relaxed the lowest that it found, with the ceramic's lower half held and the film's outer layers rigid. There is no dipole correction. Each material's crystal and surface energy, and an insulator's band edges, were calculated once beforehand, and aren't among this design's timed runs.", "check_against_measurements": {"summary": "No measurement of wetting was found for these crystals, so the values are unchecked. On insulating oxides and halides, the same method's changes were 0.73 J/m² off, against 0.84 for predicting none.", "properties": {}}, "caution": "Some of these results are doubtful; see the notes after them.", "work_of_adhesion_J_per_m2": 1.03, "work_to_part_J_per_m2": 1.71, "work_to_part_before_sides_relax_J_per_m2": 1.96, "work_to_part_by_PET_MAD_J_per_m2": 1.47, "given_back_as_sides_relax_J_per_m2": {"film": 0.2, "ceramic": 0.04}, "contact_angle_degrees": 0, "metal_surface_energy_J_per_m2": 0.52, "ceramic_surface_energy_mean_of_both_faces_J_per_m2": 2.44, "first_layer_above_highest_ceramic_atom_angstrom": 1.73, "first_layer_to_nearest_ceramic_atom": {"In–Si": {"least_angstrom": 2.61, "mean_angstrom": 2.88, "film_atoms": 15, "film_atoms_near_the_least": 13, "near_means_within_angstrom": 0.35}, "In–Ta": {"least_angstrom": 2.93, "mean_angstrom": 3.12, "film_atoms": 15, "film_atoms_near_the_least": 13, "near_means_within_angstrom": 0.35}}, "in_the_top_angstrom_of_a_cell_of_the_bare_face": "2 Si and 1 Ta", "area_angstrom2": 147.7, "film_principal_strains": [0.0471, -0.01], "angle_as_laid_between_film_shortest_in_plane_bond_and_face_shortest_repeat_degrees": 72.9, "k_mesh": [3, 2, 1], "crystals": ["TaSi₂ is indexed in P6422, with a = 4.767 Å, c = 6.556 Å, as DFT relaxed it. It started from the Crystallography Open Database's entry 1532207, which PET-MAD relaxed first."], "structure_relaxed_by_PET_MAD": {"cell_angstrom": [[-9.507, 4.556, 0.0], [-3.901, -13.668, 0.0], [0.0, 0.0, 30.833]], "elements": ["Si", "Si", "Si", "Si", "Si", "Si", "Si", "Si", "Si", "Si", "Si", "Si", "Si", "Si", "Si", "Si", "Ta", "Ta", "Ta", "Ta", "Ta", "Ta", "Ta", "Ta", "Ta", "Ta", "Ta", "Ta", "Si", "Si", "Si", "Si", "Si", "Si", "Si", "Si", "Si", "Si", "Si", "Si", "Si", "Si", "Si", "Si", "Si", "Si", "Si", "Si", "Si", "Si", "Si", "Si", "Ta", "Ta", "Ta", "Ta", "Ta", "Ta", "Ta", "Ta", "Ta", "Ta", "Ta", "Ta", "Si", "Si", "Si", "Si", "Si", "Si", "Si", "Si", "Si", "Si", "Si", "Si", "Si", "Si", "Si", "Si", "Si", "Si", "Si", "Si", "Si", "Si", "Si", "Si", "Ta", "Ta", "Ta", "Ta", "Ta", "Ta", "Ta", "Ta", "Ta", "Ta", "Ta", "Ta", "Si", "Si", "Si", "Si", "Si", "Si", "Si", "Si", "In", "In", "In", "In", "In", "In", "In", "In", "In", "In", "In", "In", "In", "In", "In", "In", "In", "In", "In", "In", "In", "In", "In", "In", "In", "In", "In", "In", "In", "In", "In", "In", "In", "In", "In", "In", "In", "In", "In", "In", "In", "In", "In", "In", "In", "In", "In", "In", "In", "In", "In", "In", "In", "In", "In", "In", "In", "In", "In", "In"], "positions_angstrom": [[-6.462, -8.178, 5.619], [-7.864, -3.622, 5.619], [-5.06, -12.734, 5.619], [-9.265, 0.934, 5.619], [-8.398, -9.521, 5.5], [-9.799, -4.965, 5.5], [-3.096, -0.409, 5.5], [-1.694, -4.965, 5.5], [-11.732, -8.515, 6.242], [-3.627, -8.515, 6.242], [-6.43, 0.596, 6.242], [-5.029, -3.959, 6.242], [-9.167, -6.675, 6.922], [-10.568, -2.119, 6.922], [-7.765, -11.23, 6.922], [-2.463, -2.119, 6.922], [-6.786, -5.803, 6.799], [-8.187, -1.247, 6.799], [-5.384, -10.358, 6.799], [-9.589, 3.309, 6.799], [-11.651, -6.047, 7.307], [-3.546, -6.047, 7.307], [-10.25, -10.603, 7.307], [-4.948, -1.491, 7.307], [-7.799, -8.611, 8.021], [-9.201, -4.055, 8.021], [-2.497, 0.501, 8.021], [-10.603, 0.501, 8.021], [-3.916, -12.428, 7.916], [-5.317, -7.872, 7.916], [-8.12, 1.24, 7.916], [-6.719, -3.316, 7.916], [-10.343, -8.169, 8.404], [-11.745, -3.614, 8.404], [-5.041, 0.942, 8.404], [-3.64, -3.614, 8.404], [-3.984, -9.892, 9.058], [-5.385, -5.336, 9.058], [-8.188, 3.775, 9.058], [-6.787, -0.78, 9.058], [-7.812, -6.053, 9.158], [-9.214, -1.497, 9.158], [-6.411, -10.609, 9.158], [-1.108, -1.497, 9.158], [-10.258, -5.642, 9.733], [-2.153, -5.642, 9.733], [-8.856, -10.197, 9.733], [-3.554, -1.086, 9.733], [-6.4, -8.262, 10.234], [-7.801, -3.706, 10.234], [-4.998, -12.818, 10.234], [-9.203, 0.849, 10.234], [-12.037, -7.443, 10.262], [-3.931, -7.443, 10.262], [-6.734, 1.668, 10.262], [-5.333, -2.887, 10.262], [-8.878, -7.722, 10.848], [-10.281, -3.163, 10.854], [-3.575, 1.397, 10.848], [-2.172, -3.162, 10.852], [-6.42, -5.718, 11.445], [-7.825, -1.156, 11.448], [-5.018, -10.272, 11.454], [-9.222, 3.4, 11.453], [-12.03, -5.001, 11.457], [-3.926, -4.992, 11.452], [-10.623, -9.552, 11.468], [-5.328, -0.438, 11.445], [-8.916, -5.239, 11.954], [-10.323, -0.658, 11.983], [-7.513, -9.776, 11.987], [-2.201, -0.666, 11.978], [-10.697, -6.967, 12.535], [-2.607, -6.955, 12.528], [-5.383, 2.159, 12.544], [-3.983, -2.39, 12.53], [-3.615, -12.261, 12.612], [-5.021, -7.714, 12.609], [-7.82, 1.406, 12.611], [-6.404, -3.15, 12.594], [-7.445, -7.297, 13.284], [-8.845, -2.743, 13.253], [-6.068, -11.831, 13.288], [-10.267, 1.838, 13.292], [-3.572, -9.873, 13.847], [-4.999, -5.322, 13.79], [-11.692, -9.886, 13.814], [-6.394, -0.771, 13.824], [-9.286, -9.06, 13.764], [-10.674, -4.514, 13.689], [-3.99, 0.059, 13.692], [-2.596, -4.488, 13.749], [-7.49, -4.797, 14.271], [-8.883, -0.235, 14.33], [-6.057, -9.318, 14.366], [-0.762, -0.226, 14.344], [-11.684, -7.394, 14.844], [-3.597, -7.362, 14.842], [-6.383, 1.72, 14.84], [-4.968, -2.829, 14.824], [-9.299, -6.513, 14.794], [-10.701, -2.005, 14.719], [-7.87, -11.093, 14.87], [-2.606, -1.923, 14.87], [-6.082, -6.843, 15.405], [-7.463, -2.39, 15.321], [-4.715, -11.438, 15.376], [-8.875, 2.222, 15.381], [-14.349, 4.212, 16.58], [-10.813, 3.22, 17.339], [-7.332, 1.198, 17.577], [-18.285, 2.936, 17.465], [-15.381, 1.55, 17.626], [-10.808, 0.38, 16.598], [-17.215, -0.937, 17.239], [-13.589, -0.622, 16.774], [-11.394, -3.004, 17.288], [-20.236, -1.297, 17.154], [-17.074, -4.18, 17.018], [-13.988, -4.633, 17.076], [-19.808, -5.028, 16.676], [-16.206, -7.408, 17.374], [-12.858, -8.172, 17.433], [-12.317, 4.141, 19.896], [-9.062, 2.747, 19.918], [-15.385, 5.788, 20.131], [-15.005, 2.62, 20.236], [-11.897, 0.812, 19.596], [-8.909, -0.463, 20.13], [-14.545, -0.982, 19.861], [-11.556, -2.452, 20.157], [-17.76, 0.698, 19.934], [-17.312, -2.643, 19.887], [-14.286, -4.197, 19.985], [-10.965, -5.796, 20.114], [-16.928, -5.908, 19.932], [-13.805, -7.42, 20.097], [-19.942, -4.48, 19.826], [-13.691, 5.877, 22.634], [-10.522, 4.359, 22.634], [-16.86, 7.396, 22.634], [-16.372, 4.055, 22.634], [-13.203, 2.536, 22.634], [-10.034, 1.018, 22.634], [-15.885, 0.714, 22.634], [-12.716, -0.805, 22.634], [-9.547, -2.323, 22.634], [-18.566, -1.108, 22.634], [-15.397, -2.627, 22.634], [-12.228, -4.146, 22.634], [-18.079, -4.45, 22.634], [-14.91, -5.968, 22.634], [-11.741, -7.487, 22.634], [-14.304, 3.999, 25.333], [-11.135, 2.48, 25.333], [-17.473, 5.517, 25.333], [-16.985, 2.176, 25.333], [-13.816, 0.658, 25.333], [-10.647, -0.861, 25.333], [-16.498, -1.165, 25.333], [-13.329, -2.683, 25.333], [-10.16, -4.202, 25.333], [-19.179, -2.987, 25.333], [-16.01, -4.506, 25.333], [-12.841, -6.024, 25.333], [-18.692, -6.328, 25.333], [-15.523, -7.847, 25.333], [-12.354, -9.365, 25.333]]}, "structure_relaxed_by_DFT": {"cell_angstrom": [[-9.507, 4.556, 0.0], [-3.901, -13.668, 0.0], [0.0, 0.0, 30.833]], "elements": ["Si", "Si", "Si", "Si", "Si", "Si", "Si", "Si", "Si", "Si", "Si", "Si", "Si", "Si", "Si", "Si", "Ta", "Ta", "Ta", "Ta", "Ta", "Ta", "Ta", "Ta", "Ta", "Ta", "Ta", "Ta", "Si", "Si", "Si", "Si", "Si", "Si", "Si", "Si", "Si", "Si", "Si", "Si", "Si", "Si", "Si", "Si", "Si", "Si", "Si", "Si", "Si", "Si", "Si", "Si", "Ta", "Ta", "Ta", "Ta", "Ta", "Ta", "Ta", "Ta", "Ta", "Ta", "Ta", "Ta", "Si", "Si", "Si", "Si", "Si", "Si", "Si", "Si", "Si", "Si", "Si", "Si", "Si", "Si", "Si", "Si", "Si", "Si", "Si", "Si", "Si", "Si", "Si", "Si", "Ta", "Ta", "Ta", "Ta", "Ta", "Ta", "Ta", "Ta", "Ta", "Ta", "Ta", "Ta", "Si", "Si", "Si", "Si", "Si", "Si", "Si", "Si", "In", "In", "In", "In", "In", "In", "In", "In", "In", "In", "In", "In", "In", "In", "In", "In", "In", "In", "In", "In", "In", "In", "In", "In", "In", "In", "In", "In", "In", "In", "In", "In", "In", "In", "In", "In", "In", "In", "In", "In", "In", "In", "In", "In", "In", "In", "In", "In", "In", "In", "In", "In", "In", "In", "In", "In", "In", "In", "In", "In"], "positions_angstrom": [[-6.462, -8.178, 5.619], [-7.864, -3.622, 5.619], [-5.06, -12.734, 5.619], [-9.265, 0.934, 5.619], [-8.398, -9.521, 5.5], [-9.799, -4.965, 5.5], [-3.096, -0.409, 5.5], [-1.694, -4.965, 5.5], [-11.732, -8.515, 6.242], [-3.627, -8.515, 6.242], [-6.43, 0.596, 6.242], [-5.029, -3.959, 6.242], [-9.167, -6.675, 6.922], [-10.568, -2.119, 6.922], [-7.765, -11.23, 6.922], [-2.463, -2.119, 6.922], [-6.786, -5.803, 6.799], [-8.187, -1.247, 6.799], [-5.384, -10.358, 6.799], [-9.589, 3.309, 6.799], [-11.651, -6.047, 7.307], [-3.546, -6.047, 7.307], [-10.25, -10.603, 7.307], [-4.948, -1.491, 7.307], [-7.799, -8.611, 8.021], [-9.201, -4.055, 8.021], [-2.497, 0.501, 8.021], [-10.603, 0.501, 8.021], [-3.916, -12.428, 7.916], [-5.317, -7.872, 7.916], [-8.12, 1.24, 7.916], [-6.719, -3.316, 7.916], [-10.343, -8.169, 8.404], [-11.745, -3.614, 8.404], [-5.041, 0.942, 8.404], [-3.64, -3.614, 8.404], [-3.984, -9.892, 9.058], [-5.385, -5.336, 9.058], [-8.188, 3.775, 9.058], [-6.787, -0.78, 9.058], [-7.812, -6.053, 9.158], [-9.214, -1.497, 9.158], [-6.411, -10.609, 9.158], [-1.108, -1.497, 9.158], [-10.258, -5.642, 9.733], [-2.153, -5.642, 9.733], [-8.856, -10.197, 9.733], [-3.554, -1.086, 9.733], [-6.4, -8.262, 10.234], [-7.801, -3.706, 10.234], [-4.998, -12.818, 10.234], [-9.203, 0.849, 10.234], [-12.037, -7.443, 10.262], [-3.931, -7.443, 10.262], [-6.734, 1.668, 10.262], [-5.333, -2.887, 10.262], [-8.871, -7.717, 10.855], [-10.278, -3.158, 10.858], [-3.572, 1.4, 10.861], [-2.168, -3.156, 10.864], [-6.413, -5.716, 11.477], [-7.82, -1.156, 11.48], [-5.008, -10.275, 11.482], [-9.21, 3.397, 11.483], [-12.02, -4.991, 11.476], [-3.913, -4.984, 11.474], [-10.611, -9.546, 11.483], [-5.318, -0.43, 11.472], [-8.917, -5.23, 11.957], [-10.32, -0.663, 11.988], [-7.51, -9.775, 11.987], [-2.205, -0.658, 11.974], [-10.675, -6.941, 12.535], [-2.569, -6.932, 12.535], [-5.367, 2.183, 12.552], [-3.964, -2.361, 12.539], [-3.595, -12.276, 12.625], [-5.002, -7.731, 12.623], [-7.804, 1.382, 12.632], [-6.386, -3.153, 12.621], [-7.432, -7.297, 13.321], [-8.845, -2.735, 13.309], [-6.051, -11.828, 13.334], [-10.254, 1.839, 13.319], [-3.55, -9.912, 13.848], [-4.974, -5.332, 13.815], [-11.668, -9.909, 13.829], [-6.386, -0.809, 13.869], [-9.264, -9.037, 13.773], [-10.659, -4.498, 13.709], [-3.979, 0.077, 13.722], [-2.566, -4.475, 13.774], [-7.465, -4.801, 14.271], [-8.869, -0.226, 14.359], [-6.026, -9.308, 14.387], [-0.731, -0.222, 14.344], [-11.654, -7.427, 14.844], [-3.568, -7.406, 14.831], [-6.357, 1.671, 14.849], [-4.941, -2.844, 14.837], [-9.287, -6.495, 14.84], [-10.686, -1.983, 14.793], [-7.87, -11.056, 14.899], [-2.591, -1.91, 14.894], [-6.064, -6.84, 15.438], [-7.466, -2.431, 15.37], [-4.689, -11.463, 15.417], [-8.868, 2.225, 15.403], [-14.323, 4.133, 16.692], [-10.863, 3.314, 17.328], [-7.374, 1.117, 17.566], [-18.354, 2.832, 17.473], [-15.402, 1.402, 17.625], [-10.748, 0.459, 16.698], [-17.252, -1.047, 17.304], [-13.494, -0.647, 16.751], [-11.462, -3.014, 17.32], [-20.236, -1.258, 17.152], [-17.07, -4.172, 17.069], [-14.025, -4.631, 17.07], [-19.756, -5.091, 16.689], [-16.176, -7.417, 17.346], [-12.742, -8.193, 17.458], [-12.386, 4.165, 19.897], [-9.12, 2.773, 19.905], [-15.379, 5.84, 20.085], [-15.047, 2.645, 20.173], [-11.925, 0.864, 19.685], [-8.879, -0.421, 20.093], [-14.559, -0.966, 19.874], [-11.529, -2.377, 20.155], [-17.801, 0.708, 19.919], [-17.269, -2.708, 19.964], [-14.203, -4.187, 19.962], [-10.92, -5.82, 20.094], [-16.843, -5.963, 19.918], [-13.809, -7.443, 20.067], [-19.897, -4.549, 19.846], [-13.669, 5.874, 22.578], [-10.5, 4.355, 22.578], [-16.838, 7.393, 22.578], [-16.351, 4.052, 22.578], [-13.182, 2.533, 22.578], [-10.013, 1.014, 22.578], [-15.864, 0.711, 22.578], [-12.694, -0.808, 22.578], [-9.526, -2.327, 22.578], [-18.545, -1.112, 22.578], [-15.376, -2.63, 22.578], [-12.207, -4.149, 22.578], [-18.058, -4.453, 22.578], [-14.888, -5.971, 22.578], [-11.72, -7.49, 22.578], [-14.282, 3.996, 25.277], [-11.113, 2.477, 25.277], [-17.451, 5.514, 25.277], [-16.964, 2.173, 25.277], [-13.795, 0.654, 25.277], [-10.626, -0.864, 25.277], [-16.476, -1.168, 25.277], [-13.308, -2.686, 25.277], [-10.138, -4.205, 25.277], [-19.158, -2.99, 25.277], [-15.989, -4.509, 25.277], [-12.82, -6.027, 25.277], [-18.67, -6.331, 25.277], [-15.502, -7.85, 25.277], [-12.332, -9.368, 25.277]]}, "work_of_adhesion_is_capped": "The calculated work to part is larger than the metal's own work of cohesion, so the work of adhesion is the latter. The work to part is the interface's, and a margin of under about 0.1 J/m² doesn't settle which would break first.", "notes_on_the_results": {"warnings": ["The first layer's atoms have moved sideways against one another by 0.9 Å in rms, so that layer has turned or rearranged under the rest of the film, and the results are for that structure. In PET-MAD this placing takes 1.47 J/m² to part, against a median of 1.45 for all 16.", "Relaxed from where they part, the two sides would give 1.77 J/m². The work to part is less, since a side lies lower when it's relaxed as it was first made."]}, "run_times": ["search of a film's placings with PET-MAD (168 atoms): 241 s on 16 vCPUs (AMD EPYC).", "r²SCAN+rVV10 relaxation of a slab, 5 runs (60 to 168 atoms): 48 to 1,042 s each on 16 vCPUs (AMD EPYC, Intel Xeon)."]}